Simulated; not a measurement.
{"formula": "Rb6HgSe4", "space_group": "P6_3mc", "property": "surface energy and band edges", "of": {"face": "(1 0 -1 1)", "terminations": ["half a plane of Rb, with Rb at 0.42 Å and Rb3Se2 at 0.56 Å beneath it as cut", "half a plane of Rb, with Se at 1.34 Å beneath it as cut"]}, "method": {"name": "r²SCAN+rVV10 on a slab, with HSE06 for the band edges that are marked so", "program": "dft", "known_error": "We haven't tested such a face's values against measurement."}, "notes": ["The cut leaves half of one plane on each side, and a face that ends in a whole plane can have very different values.", "The cut breaks 10.6 Rb–Se (3.35 to 3.66 Å) and 0.8 Hg–Se (2.73 Å) bonds per nm², for the two new faces together.", "The slab's two sides differ, so its energy and stress are their means, and any pair of numbers is in the order of the terminations.", "The slab is bare and stoichiometric. A learned potential (PET-OMat) chose its cut and starting positions, from which r²SCAN+rVV10 relaxed it, with its middle held. A reconstruction may have been missed.", "The values leave out spin–orbit coupling.", "The remaining notes are on the crystal's structure and ground state.", "The gap in r²SCAN+rVV10 is typically 20 to 30% too narrow, by our tests."], "caution": "Some of these results are doubtful; see the notes after them.", "structure": {"cell": {"a": 10.73, "c": 8.102}, "sites": [["Rb", "6c", 0.1494, 0.8506, 0], ["Rb", "6c", 0.4756, 0.5244, 0.3185], ["Hg", "2b", "1/3", "2/3", 0.6949], ["Se", "2b", "1/3", "2/3", 0.0345], ["Se", "6c", 0.1931, 0.8069, 0.595]], "relaxed_in": "r²SCAN+rVV10", "starting_structure": "a calculated one from the Materials Project", "slab": {"atoms": 132, "thickness_A": 18.3, "surface_cell": {"a": 13.45, "b": 20.27, "gamma": 76.1}}}, "values": {"mean_surface_energy_J_per_m2": 0.38, "ionisation_energy_eV": null, "electron_affinity_eV": null, "mean_tensile_surface_stress_averaged_over_directions_N_per_m": 0.0, "outer_atoms_move_out_from_slab_middle_A": [{"Rb": 0.21}, {"Rb": -0.11}]}, "ground_state": {"method": "r²SCAN+rVV10", "program": "dft", "energy_above_hull_meV_per_atom": 0, "magnetic_order": "none"}, "notes_on_the_results": {"notes": ["Once relaxed, the slab seems to have an electric field inside, which tilts its levels from one face to the other. So its levels are unreliable, and aren't given as values.", "Relaxing moves Rb atoms by up to 1.1 Å, so the values are of a face that has rearranged, and may no longer end as it was cut.", "Another cut of this face, which the learned potential puts about as low or lower, wasn't calculated to the end or failed a check."]}, "run_times": {"this_property": ["The learned potential PET-OMat, first guess at the structure, which DFT may not use (22 atoms): 9 s on 4 vCPUs (Intel Xeon).", "The learned potential PET-OMat, screening and relaxations of candidate slabs, 4 runs (at most 128 atoms): from 77 s (1 face) to 5.5 min (12 faces) on 16 vCPUs (Intel Xeon), summing to 10 min.", "r²SCAN+rVV10 relaxation in a fixed cell, 8 runs (cell with vacuum): from 24 s (44 atoms, 2 k-points, 4 steps) to 5.8 min (132 atoms, 4 k-points, 7 steps) on 16 vCPUs, summing to 13 min.", "r²SCAN+rVV10 single point, 22 runs: from 16 s (44 atoms, 4 k-points, cell with vacuum) to 7.8 min (132 atoms, 15 k-points, cell with vacuum) on 16 vCPUs, summing to 36 min.", "r²SCAN+rVV10 single point, 3 runs (22 atoms): from 42 s (16 k-points) to 70 s (30 k-points) on 4 vCPUs (Intel Xeon), summing to 2.7 min.", "r²SCAN+rVV10 single point with band energies, 4 runs (6 k-points, cell with vacuum): from 1.8 min (66 atoms, bands at 10 k-points) to 7.1 min (132 atoms, bands at 10 k-points) on 16 vCPUs (AMD EPYC), summing to 13 min.", "r²SCAN+rVV10 single point with band energies, 2 runs (22 atoms, bands at 1 k-point): 24 s (12 k-points) and 39 s (3×3×3 k-mesh) on 4 vCPUs (Intel Xeon).", "HSE06 single point (22 atoms, 3×3×3 k-mesh): 37 s on 32 vCPUs (Intel Xeon).", "HSE06 single point, 4 runs (cell with vacuum): from 79 s (44 atoms, 2 k-points) to 8.8 min (88 atoms, 2 k-points) on 16 vCPUs, summing to 15 min.", "Together these used 24 vCPU-hours.", "These runs were for 6 cuts of its faces together."]}}